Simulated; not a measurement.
{"formula": "CdP2", "space_group": "P4_32_12", "property": "spin–orbit splittings at the band edges", "method": {"name": "r²SCAN with spin–orbit coupling", "program": "dft", "known_error": "In our tests on 11 semiconductors with no atom heavier than tellurium, r²SCAN's split-off energies were typically 5% under the measured ones (in Carrier and Wei, arXiv:cond-mat/0403409), while its gaps are usually too narrow, and its spin splittings have had only one test against measurement (Sakano et al., arXiv:1205.3005)."}, "notes": ["The bands, and so the gap, were made self-consistent with spin–orbit coupling, with no atom moved.", "Coordinates of k are in the reciprocal axes of the conventional cell.", "The remaining notes are on the crystal's structure and ground state.", "The gap in r²SCAN is typically 20 to 30% too narrow, by our tests."], "structure": {"cell": {"a": 5.318, "c": 19.835}, "sites": [["Cd", "8b", 0.1264, 0.3478, 0.2016], ["P", "8b", 0.0202, 0.0231, 0.6261], ["P", "8b", 0.1925, 0.7147, 0.4348]], "relaxed_in": "r²SCAN", "starting_structure": "a calculated one from the Materials Project"}, "values": {"r²SCAN_gap_without_the_coupling_eV": 1.66, "r²SCAN_gap_with_the_coupling_eV": 1.65, "valence_top_at": "near k = (0.28, 0.28, 0)", "conduction_bottom_at": "near k = (0.07, 0.07, 0)", "valence_spin_splitting_meV": 22, "conduction_spin_splitting_meV": 2}, "measured": ["Measured: band gap 2.02 eV (single crystal, 293 K).", "Measured: band gap 2.06 eV (single crystal, 300 K)."], "ground_state": {"method": "r²SCAN", "program": "dft", "energy_above_hull_meV_per_atom": 0, "magnetic_order": "none"}, "notes_on_the_results": {"notes": ["Without the coupling, neither edge is a threefold level that lies clear of the other bands, so no split-off energy is given.", "Spins at the valence edge: the band's two branches lie 22 meV apart. The edge is a valley away from the k-points at which time reversal makes them meet, so it has no Rashba coefficient.", "Spins at the conduction edge: the band's two branches lie 1.5 meV apart. The edge lies 0.117 Å⁻¹ from Γ, where time reversal makes them meet, and 56 meV lower than the band there. That is more than the splitting, so the edge has been moved by something else, and no Rashba coefficient describes it."]}, "run_times": {"this_property": ["r²SCAN+SOC single point with band energies (24 atoms, 18 k-points, with a search for the band edges): 21 min on 16 vCPUs (AMD EPYC)."]}}